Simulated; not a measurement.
{"material": "amorphous SiO₂/largely crystalline HfO₂ with an oxide layer of 75% Sn and 25% Tm", "family": "dipole layers between amorphous silica and largely crystalline hafnia", "design": {"dopant": "Sn", "codopant": "Tm", "share": 25}, "added_cations_1e14_per_cm2": {"Sn": 5.44, "Tm": 1.81}, "method": "Learned potentials made this structure. NEP89 quenched the two films, and PET-MAD relaxed them, and then, with every mass set to 25 u, melted the middle of the stack at 5000 K, held it at 3200 K for 4.5 ps, cooled it to 1400 K in 9 ps and then to 100 K, and relaxed it. r²SCAN in our DFT code at 500 eV (PAW, Γ point, dipole correction) then relaxed it for up to 12 steps, towards 0.12 eV/Å. Atoms tagged 0 stayed where the potentials put them, and those tagged 2 moved as one body. The undoped stacks' and crystalline oxides' values were calculated beforehand in our DFT code, with the same PAW files. A threshold shift is the vacuum step of a blank, which is the same stack with a layer of HfO₂, less this stack's. The learned potential is poor for open 4f shells, so it melted Lu in place of Tm, and only the DFT relaxation tells the two apart. There Tm is trivalent, with its 4f electrons held in the core, so their levels are left out of the gap.", "check_against_measurements": "This method missed its check: for six elements, differences between mean shifts were 0.32 V off, where 0.25 was allowed and predicting no change gives 0.44. That supports a large change's direction, and not its size. The other quantities are unchecked. No measured shift was compared for Sn. No measured shift was compared for Tm.", "limits": "There is no silicon channel, gate metal or fixed charge, and the layer was put at the interface by hand. The potentials have no explicit long-range electrostatics. PET-MAD's energies favour large dipoles more than r²SCAN's do, so it probably exaggerates differences between layers. The slab's free faces can set its gap. The melt's height is fixed by an assumed volume for each oxide, which the added thickness mostly repeats.", "note": "This is one small glass. Its step scatters from glass to glass by 0.6 to 1.2 V, depending on the layer, so only the mean of many is a prediction. A state's shares are as our DFT code divides it among the atoms, and another division would give other shares.", "caution": "Some of these results are doubtful; see the notes after them.", "zero_of_the_shifts": "The blank only adds HfO₂ to HfO₂, which should shift nothing, yet its vacuum step lies 0.26 ± 0.05 V from that of the stack with no layer, for an unknown cause. So the zero of these shifts is unsure by about that much, and those from the blank were mostly more negative than the measured ones. This layer's mean shift is negative from the blank and positive from the stack with no layer, so the calculation doesn't show which way it moves a threshold.", "threshold_shift_of_all_cells_V": {"mean": -0.07, "standard_error": 0.075, "cells": 117, "mean_from_the_stack_with_no_layer": 0.19}, "r2SCAN": {"vacuum_step_hafnia_less_silica_eV": -2.44, "slab_gap_eV": 2.554, "highest_filled_state_shares": {"Si": 0.05, "O": 0.94, "Hf": 0.0, "Sn": 0.0, "Tm": 0.0}, "lowest_empty_state_shares": {"Si": 0.02, "O": 0.57, "Hf": 0.09, "Sn": 0.29, "Tm": 0.03}, "threshold_shift_V": 0.824, "largest_force_left_eV_per_angstrom": 0.037, "dopants": {"Sn": {"effective_coordination_number": 5.0, "oxygen_bond_angstrom": 2.045, "share_of_its_oxygens_on_Si": 0.41, "share_of_its_oxygens_on_Hf": 0.59}, "Tm": {"effective_coordination_number": 5.0, "oxygen_bond_angstrom": 2.246, "share_of_its_oxygens_on_Si": 0.67, "share_of_its_oxygens_on_Hf": 0.25}}, "Si_O_Si_bridges": 38, "oxygens_on_one_Si": 20, "O_O_bonds": 0}, "structure_from_the_learned_potentials": {"cell_angstrom": [10.5, 10.5, 29.0], "elements": "Si O Si O O O O O O Si O O O O Si Si O Si O Si O O O O Si O Si Si O O Si O O Si Si Si O O O Si O Si O O O Si Si Si Si O O O O O O O O O O O Si Si O O Si O O Si O O O O Hf O O O O O O O O O O O Hf Hf Hf O Hf O O O O O Hf Hf O O Hf O Hf O O O Hf O O O O Hf Hf O O Hf O O O O Hf Hf O O Hf Hf O O Hf O O Hf O O O Hf Hf O O O Hf O Hf O Hf O O O Sn O O Tm Sn Tm O O O O Sn O O Sn O O O O Sn Sn O", "tags": "11101010110010101110000110000110000010011010110111100110111000100001110011112122211211121222111221212222121122212221211121121112211112211221222211111111111111111111111", "positions_angstrom": [[6.262, 9.928, 10.623], [1.713, 2.212, 10.556], [2.343, 8.908, 11.553], [9.895, 1.526, 6.045], [6.079, 2.524, 12.045], [2.95, 8.216, 5.322], [3.085, 9.044, 13.014], [3.954, 6.67, 8.747], [7.2, 5.83, 9.687], [2.113, 1.288, 11.831], [7.539, 0.433, 5.276], [5.524, 9.154, 5.247], [2.238, 5.614, 14.816], [8.316, 4.594, 7.688], [8.409, 8.046, 13.773], [4.426, 3.384, 8.57], [3.747, 1.281, 11.931], [7.26, 4.384, 8.911], [10.002, 1.127, 10.043], [0.412, 2.685, 6.587], [1.203, 8.597, 7.234], [1.874, 0.763, 8.212], [1.94, 2.366, 6.171], [7.022, 5.094, 12.618], [9.356, 3.313, 14.423], [10.326, 4.081, 6.022], [7.068, 9.426, 5.718], [8.041, 10.284, 8.317], [0.317, 2.795, 8.216], [5.63, 8.598, 9.911], [7.601, 8.097, 17.479], [9.375, 7.399, 7.268], [2.1, 6.208, 6.817], [9.219, 7.242, 5.65], [4.06, 9.236, 5.977], [2.875, 1.327, 7.022], [0.26, 4.03, 13.966], [3.12, 4.274, 8.242], [8.546, 5.795, 5.325], [6.814, 3.556, 13.04], [6.744, 10.431, 12.035], [1.636, 7.568, 6.044], [4.768, 6.127, 16.15], [5.764, 4.244, 8.217], [7.679, 3.216, 9.951], [4.932, 1.898, 11.052], [8.265, 1.59, 6.153], [4.261, 8.255, 9.047], [0.588, 6.813, 10.427], [4.422, 3.118, 10.16], [7.736, 10.12, 9.857], [0.289, 7.352, 5.118], [3.415, 0.221, 5.978], [9.994, 5.818, 11.057], [3.164, 8.809, 10.134], [9.588, 9.929, 7.981], [9.69, 7.044, 13.996], [5.464, 0.76, 10.027], [8.748, 9.598, 14.117], [7.849, 1.303, 7.732], [10.303, 8.498, 8.031], [2.657, 5.803, 8.291], [1.52, 5.968, 9.42], [7.112, 9.356, 7.35], [8.732, 4.411, 6.144], [4.313, 8.902, 7.528], [8.168, 8.371, 5.116], [0.816, 1.643, 9.263], [1.782, 1.555, 13.424], [10.411, 8.019, 9.563], [4.19, 2.051, 7.668], [7.878, 3.098, 5.651], [5.501, 2.219, 16.017], [6.408, 4.011, 16.967], [0.734, 0.448, 20.282], [8.018, 2.693, 19.056], [0.742, 4.203, 23.883], [0.46, 8.185, 19.184], [4.243, 4.203, 23.883], [0.743, 9.452, 23.884], [9.495, 1.794, 21.874], [4.157, 6.049, 20.236], [7.122, 7.336, 14.517], [7.743, 9.451, 23.883], [0.841, 9.381, 17.45], [1.001, 4.451, 18.499], [6.068, 1.674, 19.678], [4.244, 9.452, 23.883], [2.344, 1.591, 19.683], [5.994, 9.769, 22.064], [5.992, 1.796, 21.874], [9.494, 9.768, 22.063], [0.902, 7.381, 16.33], [8.344, 2.854, 13.135], [9.566, 6.869, 19.776], [2.493, 8.301, 23.454], [4.24, 7.011, 23.821], [0.932, 5.832, 20.177], [9.494, 3.052, 23.456], [9.901, 0.434, 17.765], [4.244, 5.636, 22.353], [7.746, 4.202, 23.884], [7.746, 7.01, 23.824], [4.245, 1.762, 23.83], [9.486, 1.328, 19.538], [2.493, 4.521, 22.065], [5.592, 3.551, 19.394], [3.717, 9.042, 15.836], [9.494, 4.516, 22.061], [5.994, 3.051, 23.457], [9.494, 8.301, 23.454], [3.849, 3.52, 16.479], [0.744, 7.01, 23.827], [4.245, 0.39, 22.358], [2.488, 7.047, 21.87], [7.95, 7.999, 19.118], [0.744, 1.761, 23.829], [6.034, 3.672, 14.456], [4.25, 9.705, 17.818], [6.652, 5.66, 15.452], [2.495, 1.799, 21.875], [2.655, 5.839, 18.055], [4.385, 4.593, 18.079], [2.494, 3.053, 23.458], [5.91, 5.952, 18.51], [0.435, 2.757, 19.336], [2.565, 7.219, 19.667], [5.995, 4.519, 22.065], [5.994, 7.045, 21.872], [5.905, 7.358, 19.808], [7.722, 5.782, 20.298], [8.635, 4.595, 15.182], [4.306, 8.584, 19.646], [7.745, 0.386, 22.356], [0.743, 5.638, 22.354], [2.827, 3.43, 18.986], [4.224, 0.835, 20.205], [7.744, 1.76, 23.826], [0.745, 0.389, 22.357], [7.692, 0.48, 20.216], [7.746, 5.636, 22.354], [9.497, 7.044, 21.872], [5.994, 8.302, 23.453], [2.495, 9.773, 22.066], [2.668, 8.304, 17.888], [1.53, 10.31, 11.46], [8.099, 6.185, 11.344], [3.84, 1.366, 15.154], [7.09, 1.12, 15.74], [8.248, 1.527, 11.066], [8.863, 0.258, 15.731], [2.176, 3.324, 15.071], [1.432, 7.565, 11.599], [6.07, 8.657, 17.686], [7.721, 6.555, 16.938], [5.3, 1.048, 17.821], [0.172, 5.809, 15.148], [8.741, 8.972, 16.759], [8.079, 7.939, 12.156], [7.506, 4.576, 18.614], [2.412, 0.278, 18.107], [9.517, 5.261, 18.524], [1.052, 10.119, 15.607], [0.796, 4.243, 16.549], [2.718, 10.344, 14.502], [2.954, 7.02, 16.128], [9.761, 1.976, 15.228]]}, "structure_after_r2SCAN": {"cell_angstrom": [10.5, 10.5, 29.0], "elements": "Si O Si O O O O O O Si O O O O Si Si O Si O Si O O O O Si O Si Si O O Si O O Si Si Si O O O Si O Si O O O Si Si Si Si O O O O O O O O O O O Si Si O O Si O O Si O O O O Hf O O O O O O O O O O O Hf Hf Hf O Hf O O O O O Hf Hf O O Hf O Hf O O O Hf O O O O Hf Hf O O Hf O O O O Hf Hf O O Hf Hf O O Hf O O Hf O O O Hf Hf O O O Hf O Hf O Hf O O O Sn O O Tm Sn Tm O O O O Sn O O Sn O O O O Sn Sn O", "tags": "11101010110010101110000110000110000010011010110111100110111000100001110011112122211211121222111221212222121122212221211121121112211112211221222211111111111111111111111", "positions_angstrom": [[6.251, 9.866, 10.606], [1.699, 2.175, 10.544], [2.328, 8.828, 11.464], [9.895, 1.526, 6.045], [6.083, 2.448, 11.923], [2.95, 8.216, 5.322], [3.155, 8.925, 12.872], [3.954, 6.67, 8.747], [7.15, 5.85, 9.663], [2.099, 1.201, 11.768], [7.539, 0.433, 5.276], [5.524, 9.154, 5.247], [2.219, 5.487, 14.56], [8.316, 4.594, 7.688], [8.396, 7.951, 13.639], [4.426, 3.384, 8.57], [3.734, 1.194, 11.859], [7.254, 4.402, 8.893], [10.001, 1.1, 10.006], [0.412, 2.685, 6.587], [1.203, 8.597, 7.234], [1.874, 0.763, 8.212], [1.94, 2.366, 6.171], [7.038, 5.033, 12.643], [9.379, 3.161, 14.271], [10.326, 4.081, 6.022], [7.068, 9.426, 5.718], [8.041, 10.284, 8.317], [0.317, 2.795, 8.216], [5.611, 8.541, 9.915], [7.604, 7.872, 17.276], [9.375, 7.399, 7.268], [2.1, 6.208, 6.817], [9.219, 7.242, 5.65], [4.06, 9.236, 5.977], [2.875, 1.327, 7.022], [0.247, 3.887, 13.738], [3.12, 4.274, 8.242], [8.546, 5.795, 5.325], [6.813, 3.454, 12.92], [6.66, 10.364, 12.034], [1.636, 7.568, 6.044], [4.765, 5.944, 15.874], [5.764, 4.244, 8.217], [7.703, 3.279, 9.969], [4.913, 1.81, 10.974], [8.265, 1.59, 6.153], [4.262, 8.241, 9.02], [0.559, 6.768, 10.389], [4.404, 3.074, 10.146], [7.732, 10.077, 9.853], [0.289, 7.352, 5.118], [3.415, 0.221, 5.978], [9.977, 5.741, 10.998], [3.121, 8.796, 10.047], [9.588, 9.929, 7.981], [9.634, 6.872, 13.794], [5.466, 0.69, 9.951], [8.825, 9.477, 13.972], [7.849, 1.303, 7.732], [10.303, 8.498, 8.031], [2.657, 5.803, 8.291], [1.504, 5.939, 9.398], [7.112, 9.356, 7.35], [8.732, 4.411, 6.144], [4.313, 8.902, 7.528], [8.168, 8.371, 5.116], [0.814, 1.633, 9.236], [1.778, 1.453, 13.357], [10.395, 8.002, 9.561], [4.19, 2.051, 7.668], [7.878, 3.098, 5.651], [5.517, 2.001, 15.796], [6.388, 3.808, 16.734], [0.698, 0.149, 20.002], [7.995, 2.436, 18.806], [0.712, 3.872, 23.6], [0.467, 7.884, 18.955], [4.213, 3.873, 23.6], [0.712, 9.122, 23.6], [9.464, 1.463, 21.591], [4.12, 5.727, 19.963], [7.111, 7.284, 14.414], [7.713, 9.121, 23.6], [0.802, 9.102, 17.217], [0.999, 4.172, 18.246], [6.048, 1.402, 19.409], [4.214, 9.121, 23.6], [2.309, 1.317, 19.417], [5.964, 9.438, 21.78], [5.961, 1.465, 21.591], [9.464, 9.438, 21.78], [0.87, 7.163, 16.126], [8.329, 2.751, 13.011], [9.556, 6.571, 19.506], [2.462, 7.971, 23.171], [4.21, 6.681, 23.538], [0.904, 5.518, 19.913], [9.464, 2.722, 23.173], [9.906, 0.229, 17.502], [4.214, 5.306, 22.07], [7.715, 3.872, 23.601], [7.716, 6.68, 23.541], [4.214, 1.431, 23.547], [9.459, 1.075, 19.295], [2.463, 4.19, 21.782], [5.576, 3.271, 19.148], [3.754, 8.843, 15.654], [9.464, 4.186, 21.778], [5.964, 2.721, 23.174], [9.464, 7.97, 23.172], [3.838, 3.296, 16.261], [0.713, 6.68, 23.544], [4.215, 0.059, 22.075], [2.457, 6.717, 21.587], [7.952, 7.732, 18.916], [0.714, 1.431, 23.546], [6.002, 3.512, 14.306], [4.231, 9.47, 17.636], [6.644, 5.521, 15.2], [2.465, 1.469, 21.592], [2.636, 5.591, 17.789], [4.366, 4.341, 17.875], [2.463, 2.723, 23.175], [5.881, 5.712, 18.26], [0.427, 2.475, 19.083], [2.54, 6.939, 19.406], [5.964, 4.189, 21.782], [5.964, 6.714, 21.588], [5.88, 7.102, 19.545], [7.713, 5.464, 20.02], [8.675, 4.436, 15.053], [4.247, 8.279, 19.427], [7.714, 0.056, 22.073], [0.713, 5.308, 22.071], [2.806, 3.16, 18.749], [4.202, 0.507, 19.914], [7.713, 1.43, 23.542], [0.715, 0.058, 22.074], [7.67, 0.193, 19.937], [7.716, 5.305, 22.071], [9.466, 6.714, 21.589], [5.963, 7.971, 23.17], [2.464, 9.442, 21.783], [2.652, 8.049, 17.639], [1.502, 10.227, 11.426], [8.094, 6.108, 11.301], [3.937, 1.136, 14.917], [7.155, 0.968, 15.6], [8.237, 1.497, 10.994], [8.911, 0.099, 15.584], [2.209, 3.199, 14.806], [1.419, 7.493, 11.564], [6.071, 8.426, 17.531], [7.713, 6.33, 16.739], [5.286, 0.798, 17.571], [0.15, 5.64, 14.924], [8.761, 8.748, 16.586], [8.032, 7.887, 12.034], [7.504, 4.323, 18.325], [2.386, 0.018, 17.86], [9.512, 4.975, 18.246], [1.086, 9.874, 15.408], [0.826, 4.045, 16.297], [2.757, 10.165, 14.357], [2.956, 6.829, 15.891], [9.789, 1.812, 15.033]]}, "notes_on_the_results": {"known_limit": "Where our DFT code holds a lanthanide's 4f shell in the core, it uses pslibrary's PAW files with an added f projector. That projector was set by agreement with VASP, so a repeat in VASP isn't wholly independent. "}, "run_times": ["melt and quench of 2 cells with the learned potential PET-MAD, 64 runs (167 atoms): 2,134 to 5,450 s each on 4 vCPUs (AMD EPYC, Intel Xeon).", "r²SCAN relaxation in our DFT code, 127 runs (167 atoms): 148 to 1,973 s each on 16 vCPUs (AMD EPYC, Intel Xeon).", "HSE06 single point in our DFT code, 4 runs (167 atoms): 492 to 807 s each on 16 vCPUs (AMD EPYC)."]}